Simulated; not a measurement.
{"formula": "NaTlO2", "space_group": "R-3m", "property": "large polarons", "method": {"name": "r²SCAN, by Fröhlich's model and Feynman's solution of it, from the band masses, the Born charges and the vibrations at Γ", "program": "dft", "known_error": "In our tests on six simple semiconductors and halides, the electrons' coupling lay within 20% of the value that follows from measurements in five (listed by Devreese, arXiv:cond-mat/0004497) and was half of it in CuCl (whose measured phonon we took from memory), and holes, edges of d or f bands and compounds of Pb, Bi or Po weren't tested."}, "notes": ["Spin–orbit coupling is left out. Where an edge is made of the levels of Tl, other than s levels, it can change that carrier's mass severalfold, and the other values change with the mass.", "Masses are in electron masses, at the polar phonons' energy from each band edge, and α is the Fröhlich coupling. The model leaves out short-range forces, which can trap a carrier whatever its α.", "Here k is in the reciprocal vectors of the cell that is given."], "caution": "Some of these results are doubtful; see the notes after them.", "values": {"electron_frohlich_coupling": 1.1, "electron_polaron_binding_meV": 63, "electron_polaron_mass_m_e": 0.32, "hole_frohlich_coupling": 3.29, "hole_polaron_binding_meV": 193, "hole_polaron_mass_m_e": 5.9, "mean_longitudinal_polar_phonon_meV": 56}, "structure": {"cell": {"a": 3.366, "c": 16.42}, "sites": [["Na", "3a", 0, 0, 0], ["Tl", "3b", 0, 0, 0.5], ["O", "6c", 0, 0, 0.242]], "relaxed_in": "r²SCAN", "starting_structure": "a calculated one from the Materials Project"}, "ground_state": {"method": "r²SCAN", "program": "dft", "energy_above_hull_meV_per_atom": 0, "magnetic_order": "none"}, "notes_on_the_results": {"notes": ["ε∞ is 4.70 and ε₀ is 13.4, and 1/ε∞ − 1/ε₀, as a mean over directions, is 0.138. The longitudinal polar modes that screen most lie at about 57 meV.", "Electrons, at Γ: the conductivity mass is 0.26, and α uses ⟨√m⟩² = 0.26. Summed over the polar modes, α is 1.10, and with a mean phonon of 56 meV the length √(ħ/2mω) is 16.1 Å. The polaron is bound by 62.8 meV, and its mass is 0.32.", "Holes, at the zone-boundary point k = (0, 0, 1.5): the conductivity mass is 2.6, and α uses ⟨√m⟩² = 2.3, over 2 bands. Summed over the polar modes, α is 3.29, and with a mean phonon of 56 meV the length √(ħ/2mω) is 5.5 Å. The polaron is bound by 193 meV, and its mass is 5.9. With the band's anisotropy, the coupling is taken to add to the polaron's mass as α = 3.63 would in a round band. The bands' mixing, which is left out, would make the polaron heavier. By direction and band, the masses run from about 0.47 to 7.2 or more, so one mass stands for them only roughly. So heavy a carrier, with so short a length, may really be a small polaron, which this model doesn't describe. Another valley at the zone-boundary point k = (0, 0.5, 1), 0.11 eV further from the gap, is left out.", "With so narrow a calculated gap, ε∞ and a light band's mass can be far off, and the polarons' values with them.", "The remaining notes are on the crystal's structure and ground state.", "At its size, the gap in r²SCAN is typically 20 to 40% too narrow, by our tests, and can be under half the real one."]}, "run_times": {"this_property": ["r²SCAN DFPT Γ-point phonons, permittivity and Born charges with their ground state (4 atoms, 500 k-points, further k-points of its own for the field's response): 17 s on 16 vCPUs (AMD EPYC).", "r²SCAN single point with band energies, 5 runs (4 atoms, 196 k-points): from 3 s (bands at 56 k-points) to 4 s (bands at 5 k-points) on 4 vCPUs (AMD EPYC), summing to 16 s.", "Together these used 5.6 vCPU-minutes."]}}